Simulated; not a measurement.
{"formula": "AgInSe2", "space_group": "I-42d", "property": "point defect", "of": {"defect": "In vacancy"}, "method": {"name": "HSE06 supercell at one k-point, with the atoms held where r²SCAN+rVV10 left them after a search in PBEsol, and corrected for its size", "program": "VASP 6.6.1, with our DFT code for the band gap and the permittivities, and pydefect 0.10.1 for the correction", "known_error": "This sort of defect wasn't checked systematically, but donors' levels deeper than 0.1 eV were 0.3 eV from measured ones on average, and anion vacancies' 0.5 eV."}, "notes": ["The remaining notes are on the crystal's structure and ground state.", "r²SCAN+rVV10 puts Cu's and Ag's filled d levels too high, so such a compound's gap is typically 0.6 to 1.1 eV too narrow, and can close."], "caution": "Some of these results are doubtful; see the notes after them.", "values": {"host_band_gap_eV": 0.93, "stable_charges": null, "transition_levels": [{"charges": "+2/0", "above_valence_band_eV": null, "below_conduction_band_eV": null}, {"charges": "0/-1", "above_valence_band_eV": null, "below_conduction_band_eV": null}]}, "structure": {"cell": {"a": 6.117, "c": 11.803}, "sites": [["Ag", "4a", 0, 0, 0], ["In", "4b", 0, 0, 0.5], ["Se", "8d", 0.2555, 0.25, 0.125]], "relaxed_in": "r²SCAN+rVV10", "starting_structure": "a measured one from the Crystallography Open Database"}, "ground_state": {"method": "r²SCAN+rVV10", "program": "our DFT code", "energy_above_hull_meV_per_atom": 0, "magnetic_order": "none"}, "notes_on_the_results": {"notes": ["Charges from +3 to −3 were calculated, in a supercell of 48 atoms whose images lie 11.3 Å apart. There, at one mean-value k-point, away from Γ, VASP relaxed 41 defect structures with PBEsol, and then, with r²SCAN+rVV10, the best at each charge that the defect held. A relaxation stops, often at its first step in the second functional, once it is predicted to gain under 4 meV more in the first or 8 meV in the second, and that gain is counted. One that runs out of steps may have up to 50 meV left. The size correction (after Kumagai and Oba) uses a static permittivity of 10.5 to 11.1 by axis, from our DFT code's perturbation theory with r²SCAN. That functional gives this crystal a direct gap of only 0.41 eV, so the permittivity is a rough one, from a coarse k-mesh that avoids the points of high symmetry.", "VASP then ran HSE06 on seven of the defect's structures and on the perfect cell, with the atoms held. Those are the states that were stable in r²SCAN or might become so, and the hybrid hasn't tested any other charge. The valence-band top is the perfect cell's highest level, moved by r²SCAN's step from its k-point to the true top, and the gap of 0.9 eV is HSE06's by our DFT code.", "The study in r²SCAN has these doubts. A separate search, for the crystal's doping limits, found this defect lower, with a formation energy at the valence-band top of 3.27 eV at a charge of −2. So which charges are stable isn't settled, nor is any level or energy that this undercuts. With the Fermi level at the conduction-band bottom, Ag on In's site and a distant vacancy of Ag together cost 1.0 eV less, so there this vacancy may turn into such a pair. The hybrid ran only on its structures, so a level beside a charge of −1, −2 and −3 isn't settled here either.", "At a charge of +1 it was run only without spin, between two states that have spin. So a lower state there may have been missed, and the level that skips it isn't settled.", "As the Fermi level rises through the gap, the defect's charge seems to go from +2 to 0, then −1. (+2/0) isn't settled, and came out 0.14 eV above the valence-band top and 0.79 eV below the conduction-band bottom. It takes more than one electron at once (negative U), and there the charge +1 lies 0.15 eV higher. (0/−1) isn't settled, and came out 0.32 eV above the valence-band top and 0.61 eV below the conduction-band bottom.", "Counting from the valence-band top, the study from r²SCAN+rVV10's energies, in the same gap, has (+2/+1) at 0.11 eV; (+1/−1) at 0.12 eV; (−1/−3) at 0.87 eV. Not all of that study's levels are settled.", "At a charge of −1, its 4 nearest Se (at first 2.60 Å away) move by 0.3 to 0.7 Å inwards, and two Se have formed a bond of 2.43 Å. At a charge of 0, with one unpaired electron and 47% of the atoms' spin on two Se, its 4 nearest Se (at first 2.60 Å away) move by 0.2 to 0.7 Å inwards, and two Se have formed a bond of 2.43 Å. At a charge of +2, with one unpaired electron and 78% of the atoms' spin on four Se, one Se atom nearby moves 2.8 Å, into the empty site, and then has 3 Se at 2.51 to 2.58 Å.", "At a charge of −1 or above, the vacancy's holes can bond the anions around it in many ways. So further starting structures brought those anions together, or moved one towards the empty site. The most promising new structures, if any, were also relaxed in r²SCAN+rVV10, and count where it finds them clearly lower. A still lower one isn't ruled out. That near the valence-band top, and at so high a charge, (+2/0) may not lie in the gap at all, given the error of the correction for the cell's size.", "At a charge of +2 it has in effect become Se on In's site beside a vacancy of Se. No barrier to that change was calculated, so a plain vacancy may persist, with other levels. Only the nearest neighbours are listed, so longer bonds may be left out."]}, "run_times": {"this_property": ["Our DFT code, r²SCAN single point, 2 runs (8 atoms): 8 s (75 k-points) and 14 s (200 k-points) on 4 vCPUs.", "Our DFT code, r²SCAN single point with band energies, 3 runs (8 atoms, 5×5×5 k-mesh): from 10 s (bands at 3 k-points) to 20 s (bands at 70 k-points) on 4 vCPUs (AMD EPYC), summing to 40 s.", "Our DFT code, HSE06 single point, 2 runs (8 atoms, 75 k-points): 35 to 37 s each on 16 vCPUs (AMD EPYC).", "Our DFT code, r²SCAN DFPT permittivity and Born charges with their ground state (8 atoms, 75 k-points): 2.3 min on 16 vCPUs (AMD EPYC).", "Our DFT code, r²SCAN DFPT Γ-point phonons with their ground state (8 atoms, 75 k-points): 11 min on 16 vCPUs (AMD EPYC).", "pydefect, finite-size charge corrections, 60 runs: 2 to 3 s each on 4 vCPUs, summing to 2.5 min.", "Its runs, timed or not, include those on the perfect crystal, and the semilocal search for the defect's structures."]}}